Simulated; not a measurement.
{"formula": "NaInBr3", "space_group": "R3", "property": "relaxed structure and formation energy", "method": {"name": "r²SCAN+rVV10", "program": "dft"}, "notes": ["A learned potential took the relaxation's first steps, and DFT finished it. No distortion of lower symmetry was looked for, except any that an order of spins or orbitals brings, so the crystal may be unstable against one.", "The hull is built from a list of measured and predicted phases of these elements, in the same method. Most of those were relaxed by a learned potential and then loosely by DFT, which in a few left the potential's cell as it was.", "A label such as Na1 counts that element's sites, in the structure's order.", "The formation energy is relative to bcc Na, fcc In and solid Br₂.", "The gap of a halide in r²SCAN+rVV10 is typically 25 to 35% too narrow, by our tests."], "values": {"formation_energy_eV_per_atom": -1.233, "energy_above_hull_meV_per_atom": 40, "cohesive_energy_eV_per_atom": 2.88, "band_gap_eV": 1.99, "gap_is_direct": false, "least_direct_gap_eV": 2.18, "density_g_per_cm3": 4.02, "volume_Å3_per_atom": 31.21, "magnetic_order": "none", "dimensions_of_bonding": 3, "is_polar": true, "nearest_neighbours_Å": {"In–Br": 2.68, "Na–Br": 2.9}, "neighbours": {"Na1": "6 Br (3 at 2.90 and 3 at 2.98 Å) [NaBr₆ octahedron, angles 79 to 95°]", "Na2": "6 Br (3 at 2.93 and 3 at 3.03 Å) [NaBr₆ octahedron, angles 75 to 98°]", "In1": "6 Br (3 at 3.10 and 3 at 3.37 Å) [InBr₆ octahedron, angles 81 to 102°]", "In2": "6 Br (3 at 2.68 and 3 at 2.72 Å) [InBr₆ octahedron, angles 86 to 94°]", "Br1": "2 In at 2.68 and 3.37 Å and 2 Na at 2.93 and 2.98 Å", "Br2": "2 In at 2.72 and 3.10 Å and 2 Na at 2.90 and 3.03 Å"}, "shortest_distances_of_other_pairs_Å": {"Na–In": 3.81}, "lowest_mixture_of_other_formulas": [{"formula": "NaBr", "space_group": "Fm-3m", "share_of_atoms": 0.4, "formation_energy_eV_per_atom": -1.8, "structure_is_from": "the Materials Project"}, {"formula": "InBr3", "space_group": "C2/m", "share_of_atoms": 0.333, "formation_energy_eV_per_atom": -1.007, "structure_is_from": "the Materials Project"}, {"formula": "In7Br9", "space_group": "Pa-3", "share_of_atoms": 0.267, "formation_energy_eV_per_atom": -0.812, "structure_is_from": "the Materials Project"}], "energy_above_that_mixture_meV_per_atom": 40}, "structure": {"cell": {"a": 7.314, "c": 20.211}, "sites": [["Na", "3a", 0, 0, 0], ["Na", "3a", 0, 0, 0.4821], ["In", "3a", 0, 0, 0.1885], ["In", "3a", 0, 0, 0.6721], ["Br", "9b", 0.0032, 0.3086, 0.7447], ["Br", "9b", 0.035, 0.7271, 0.5887]], "relaxed_in": "r²SCAN+rVV10", "before_relaxation": {"source": "a calculated one from the Alexandria database", "space_group": "R3", "cell": {"a": 7.503, "c": 20.617}, "sites": [["Na", "3a", 0, 0, 0], ["Na", "3a", 0, 0, 0.4848], ["In", "3a", 0, 0, 0.1921], ["In", "3a", 0, 0, 0.6777], ["Br", "9b", 0.0122, 0.3108, 0.7492], ["Br", "9b", 0.0227, 0.7244, 0.5944]]}}, "notes_on_the_results": {"notes": ["Through its 6 Br, each Na shares a face with 1 In, edges with 3 In, and corners with 6 Na (Na–Br–Na 123 to 144°) and 3 In. Through its 6 Br, each In shares a face with 1 Na, edges with 3 Na, and corners with 3 Na and 6 In (In–Br–In 126 to 136°).", "Another structure of this formula, one built by analogy with a form of KInBr₃, in space group P-3, lies 18 meV per atom below the crystal. That structure has a formation energy of −1.251 eV per atom and 29.7 Å³ per atom, and is listed with 20 atoms in its primitive cell. On its own mesh of k-points, that structure's gap is 2.5 eV in r²SCAN+rVV10.", "No moments survive from a start with parallel spins.", "The band gap is indirect, from a point near k = (0.33, −0.3, 1.33) to the zone-boundary point k = (0.5, 0, 0.5). The least direct gap lies at the zone-boundary point k = (0, 0, 1.5). Here k is in the reciprocal axes of the conventional cell."], "on_the_method": {"known_error": "On compounds with a large volume per atom in our tests, it missed measured formation enthalpies by 0.06 eV per atom and volumes by 1.7% on average. Its competing phases and elements may have used any of our builds. Put on one zero, their energies agreed within 0.13 meV per atom in nine of ten, but about one magnetic run in fifty ended in another state."}}, "run_times": {"relaxation_and_ground_state": ["The learned potential PET-MAD, first guess at the structure, which DFT may not use (10 atoms): 9 s on 4 vCPUs (Intel Xeon).", "r²SCAN+rVV10 single point (10 atoms, 3×3×3 k-mesh, spin-polarised): 22 s on 4 vCPUs (Intel Xeon).", "r²SCAN+rVV10 relaxation (10 atoms, 3×3×3 k-mesh, 9 steps): 33 s on 4 vCPUs (Intel Xeon).", "r²SCAN+rVV10 relaxation (10 atoms, 5×5×5 k-mesh, 2 steps): 7 s on 16 vCPUs (Intel Xeon).", "r²SCAN+rVV10 single point with band energies (10 atoms, 50 k-points, bands at 38 k-points): 8 s on 16 vCPUs (Intel Xeon).", "r²SCAN+rVV10 single point with band energies (10 atoms, 50 k-points, bands at 31 k-points): 30 s on 4 vCPUs (Intel Xeon).", "Together these used 10 vCPU-minutes."]}}